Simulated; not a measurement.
{"formula": "Y3InO", "space_group": "C2/c", "property": "orbital make-up of the electronic states", "method": {"name": "r²SCAN, with Löwdin's projections of the states", "program": "our DFT code", "known_error": "In our tests on 61 crystals, our DFT code and VASP agreed within 0.05 eV on a centre and 1 point on a share nine times in ten, but another choice of orbitals often changes a share by 10 to 60% of itself, and typically moves a centre by 0.1 eV, or by 0.3 for an early metal's d and 0.7 for a metal's p."}, "notes": ["Our DFT code projects the states on free atoms' orbitals, made orthogonal by Löwdin's method, and our own script averages over energy, so counts and shares are approximate.", "A shell's centre is the mean energy of the middle 80% of its filled states, over all its element's atoms, and its marks are the means around their 10% and 90% points. Its count includes its share of the bonds, so a formally empty shell has one too.", "What a shell has below the lowest energy that is counted, as in the 2s bands of N, O and F, is left out, so its count can be short.", "Energies are from the Fermi level, and states are counted down to −12 eV, or −17 for In 5s. A shell may have gaps between its marks, so its centre is a mean and needn't be a level. Weight in a distant band can pull a mark far out, and the centre too.", "Densities of states are of both spins, and are converged to about 5%, except beside narrow peaks and in dips. Those at the Fermi level are averaged over about 0.1 eV, so beside a steep edge they take in its tail.", "The rest of the states lies in shells that aren't named, such as most elements' outer s, or in no orbital, as between the atoms. Most metals' empty p shells aren't projected on, so their neighbours' counts and shares take in part of that weight.", "The d shell of Y is wide enough to take in part of the neighbours' states, so its weight in the filled states and at the Fermi level can be too high.", "These states are calculated without spin–orbit coupling, which would split In 5p."], "structure": {"cell": {"a": 6.536, "b": 11.599, "c": 6.507, "beta": 102.97}, "sites": [["Y", "4e", 0, 0.2499, 0.25], ["Y", "8f", 0.2411, 0.4675, -0.0044], ["In", "4e", 0, 0.7574, 0.25], ["O", "4e", 0, 0.442, 0.25]], "relaxed_in": "r²SCAN", "starting_structure": "a calculated one from the Alexandria database"}, "values": {"filled_shells": {"Y 4d": {"electrons_per_atom": 1.8, "centre_eV": -2.1, "lower_mark_eV": -6.1, "upper_mark_eV": -0.3}, "In 5s": {"electrons_per_atom": 1.2, "centre_eV": -5.79, "lower_mark_eV": -6.8, "upper_mark_eV": -4.3}, "In 5p": {"electrons_per_atom": 2.5, "centre_eV": -1.75, "lower_mark_eV": -3.3, "upper_mark_eV": -0.7}, "O 2p": {"electrons_per_atom": 4.9, "centre_eV": -6.04, "lower_mark_eV": -6.5, "upper_mark_eV": -5.1}}, "states_at_the_fermi_level_per_eV_per_atom": 0.39, "mean_states_per_eV_per_atom_in_ranges_from_the_fermi_level": {"−1.5 to 0 eV": 0.6, "−0.3 to 0 eV": 0.39, "0 to 0.3 eV": 0.52, "0 to 1.5 eV": 0.77}, "shares_at_the_fermi_level_percent": {"Y 4d": 79, "In 5p": 13, "O 2p": 2, "In 5s": 1, "the rest": 6}, "states_at_the_fermi_level_per_eV_per_atom_of_its_element": {"Y 4d": 0.51, "In 5s": 0.013, "In 5p": 0.24, "O 2p": 0.038}}, "ground_state": {"method": "r²SCAN", "program": "our DFT code", "energy_above_hull_meV_per_atom": 70, "magnetic_order": "none"}, "notes_on_the_results": {"notes": ["Within 1.5 eV of the Fermi level the density of states, per eV and atom and averaged over about 0.1 eV, is highest (1.13) at +1.25 eV. Within 1.5 eV of the Fermi level it is lowest (0.34) at −0.10 eV.", "The remaining notes are on the crystal's structure and ground state.", "Another structure of this formula, one built by analogy with a form of Pr₃InO, in space group Pm-3m, lies 55 meV per atom below the crystal."]}, "run_times": {"this_property": ["Our DFT code, r²SCAN single point with density of states (10 atoms, 294 k-points, 1,584-point k-mesh for the density of states): 32 s on 16 vCPUs (AMD EPYC)."]}}